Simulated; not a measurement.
{"formula": "ZrSiO4", "space_group": "I4_1/amd", "property": "the electronic and static permittivities, Born charges and optical vibrations at Γ", "method": {"name": "the dielectric response, starting from the crystal as relaxed in BLYP", "program": "our DFT code", "run_in": "BLYP", "as_run": ["Our DFT code calculated the response to a field and the vibrations at Γ by perturbation theory in BLYP, for the relaxed crystal."], "by_quantity": ["birefringence: BLYP, of the electrons alone, at long wavelengths; in size", "refractive index: BLYP, of the electrons alone, at long wavelengths"], "in_general": "Perturbation theory gives the electronic permittivity and, except in most magnets, the Born charges. Where it can't take the ground state's functional, another stands in. Harmonic vibrations give the ions' part. Against measurements, r²SCAN's electronic permittivity was typically 5% off (HSE06's 2%), at worst 31% high or 66% low, and the top frequency 3%. Across 120 crystals, r²SCAN's static permittivity was typically 4% off below 20, and 21% above. Our DFT code gives the electrons' response and force constants. A repeat uses VASP. Our own scripts take slopes where runs give only forces or Berry phases, impose symmetry and sum rules, find the modes, and apply Gonze and Lee's formulas."}, "notes": ["Our DFT code calculated the response to a field and the vibrations at Γ by perturbation theory in BLYP, for the relaxed crystal."], "structure": {"origin_choice": 2, "cell": {"a": 6.724, "c": 6.07}, "sites": [["Zr", "4a", 0, 0.75, 0.125], ["Si", "4b", 0, 0.25, 0.375], ["O", "16h", 0, 0.0669, 0.1956]], "relaxed_in": "BLYP", "starting_structure": "a measured one from the Crystallography Open Database"}, "values": {"electronic_permittivity": 4.11, "static_permittivity": 13.9, "refractive_index": 2.027, "birefringence": 0.062, "lowest_optical_vibration_at_Γ_in_cm⁻¹": 150, "highest_vibration_at_Γ_without_the_longitudinal_shift_in_cm⁻¹": 944, "highest_vibration_at_Γ_with_the_longitudinal_shift_in_cm⁻¹": 1033}, "notes_on_the_results": {"notes": ["Electronic permittivity ε∞, with the ions held: 4.02 in the plane of a and b and 4.28 along c, with a mean of 4.11. Well below the gap and above the vibrations, the mean gives a refractive index of 2.027, and the birefringence is 0.062, with the higher index for a field along c.", "Born charges in e, as means over directions: Zr +5.17, Si +3.66 (principal values +3.23, +3.23 and +4.51), O −2.21 (principal values −3.26, −2.21 and −1.15).", "Static permittivity, with the ions free and the cell held: 14.3 in the plane of a and b and 13.0 along c, with a mean of 13.9. Of the 9.80 that the ions add to the mean, 5.54 comes from the vibration at 248 cm⁻¹ (kinetic energy 49% Zr and 43% O), 2.45 from that at 306 cm⁻¹ (55% O and 43% Zr) and 0.97 from that at 804 cm⁻¹ (61% O and 39% Si). The polar vibrations' mean frequency, weighted by what each adds and taken over inverse squares, is 284 cm⁻¹.", "Optical vibrations at Γ, without the longitudinal shift, run from 150 to 944 cm⁻¹, and number 33. The lowest one's kinetic energy is 100% O, and the highest one's 64% O and 36% Si. With the field that a long polar wave brings, the highest frequency in any direction is 1033 cm⁻¹, and that vibration's kinetic energy is 52% O and 47% Si."]}, "run_times": {"this_calculation": ["Our DFT code, BLYP DFPT Γ-point phonons, permittivity and Born charges with their ground state (12 atoms, 4×4×4 k-mesh, 4×4×4 k-mesh for the field's response in a reduced basis): 81 s on 4 vCPUs (Intel Xeon)."]}}